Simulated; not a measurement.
{"formula": "CsGaCl4", "space_group": "Pnma", "property": "band gap under pressure", "method": {"name": "r²SCAN+rVV10, from cells of slightly less and more volume with the shape and atoms relaxed, at 0 K", "program": "dft", "known_error": "In our tests of r²SCAN on nine mostly stiff crystals without moments, the gap's dE/d ln V was on average 1.0 eV from the measured one and its dE/dP 7 meV per GPa, though a soft crystal's error per GPa can be many times that."}, "notes": ["The remaining notes are on the crystal's structure and ground state.", "The gap of a halide in r²SCAN+rVV10 is typically 25 to 35% too narrow, by our tests."], "caution": "Some of these results are doubtful; see the notes after them.", "values": {"gap_slope_with_pressure_meV_per_GPa": 13.3, "gap_slope_with_log_volume_eV": -0.18, "least_direct_gap_slope_with_log_volume_eV": -0.27, "hydrostatic_bulk_modulus_GPa": 13.3}, "structure": {"cell": {"a": 11.607, "b": 7.006, "c": 9.259}, "sites": [["Cs", "4c", 0.1796, 0.25, 0.1707], ["Ga", "4c", 0.0741, 0.25, 0.6927], ["Cl", "4c", 0.2262, 0.25, 0.555], ["Cl", "4c", 0.4136, 0.25, 0.9283], ["Cl", "8d", 0.0835, 0.0002, 0.8334]], "relaxed_in": "r²SCAN+rVV10", "starting_structure": "a measured one from the Crystallography Open Database"}, "ground_state": {"method": "r²SCAN+rVV10", "program": "dft", "energy_above_hull_meV_per_atom": 0, "band_gap_eV": 5.23, "magnetic_order": "none"}, "notes_on_the_results": {"notes": ["With 2% less and more volume (steps of 0.02 in ln V), and the shape and atoms relaxed, the pressure changes by +0.28 and −0.25 GPa, which is a bulk modulus of 13.3 GPa. Each 1% of volume changes a by 0.30%, b by 0.27% and c by 0.42%.", "The r²SCAN+rVV10 gap changes by 0 meV when squeezed and by −7 meV when stretched, so dE/d ln V is −0.18 eV and dE/dP is 13.3 meV per GPa. The two sides differ, so that slope is rough.", "The least direct gap changes by +4 meV when squeezed and by −7 meV when stretched, so its dE/d ln V is −0.27 eV and its dE/dP is 20.6 meV per GPa.", "A slope of under 1 eV in the volume is within the method's error, so even its sign is unsure."]}, "run_times": {"this_property": ["r²SCAN+rVV10 relaxation in a fixed cell, 8 runs (24 atoms, 48 k-points): from 14 s (1 step) to 36 s (5 steps) on 16 vCPUs (AMD EPYC), summing to 3.3 min.", "r²SCAN+rVV10 single point with band energies, 3 runs (24 atoms): from 11 s (12 k-points, bands at 19 k-points) to 14 s (18 k-points, bands at 34 k-points) on 16 vCPUs (AMD EPYC), summing to 38 s.", "Together these used 63 vCPU-minutes."]}}